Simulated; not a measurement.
{"formula": "Zr5FeAu2", "space_group": "Pbam", "property": "altermagnetism and spin splitting", "method": {"name": "r²SCAN", "program": "The DFT code and BoltzTraP2 26.3.1", "known_error": "Its classing of a given order agreed with a second analysis for all 137 antiferromagnets in our tests, and r²SCAN overstated the largest splitting by 40% in the one metal that we set against photoemission (Yang et al., arXiv:2405.12575)."}, "notes": ["The remaining notes are on the crystal's structure and ground state.", "r²SCAN puts the magnetic metals Cr, Fe and Co too low in energy beside many of their compounds, so one that has been made can seem unstable, most of all where that element is among its competing phases."], "caution": "The crystal's structure or ground state is in some doubt; see the notes after the results.", "structure": {"cell": {"a": 7.299, "b": 10.41, "c": 4.3}, "sites": [["Zr", "2a", 0, 0, 0], ["Zr", "4g", 0.1416, 0.2993, 0], ["Zr", "4h", 0.1795, 0.5792, 0.5], ["Fe", "2c", 0, 0.5, 0], ["Au", "4h", 0.0679, 0.8362, 0.5]], "relaxed_in": "r²SCAN", "starting_structure": "a calculated one from the Alexandria database"}, "values": {"is_altermagnet": true, "largest_spin_moment_within_a_sphere_μB": 0.38, "wave_type": "d", "mean_splitting_in_the_top_1_eV_of_filled_states_eV": 0.015, "mean_splitting_in_the_bottom_1_eV_of_empty_states_eV": 0.024, "largest_splitting_in_those_filled_states_eV": 0.116, "largest_spin_polarisation_of_a_current_percent": 6, "is_clearly_below_other_sorts_of_order": false, "best_other_order_less_best_altermagnet_meV_per_magnetic_atom": 1.6}, "ground_state": {"method": "r²SCAN", "program": "dft", "energy_above_hull_meV_per_atom": 77, "magnetic_order": "antiferromagnetic", "kind_of_order_is_decided_in_this_method": false}, "notes_on_the_results": {"notes": ["In the calculated order, spins are parallel out to 4.30 Å, and opposed in all of the Fe–Fe pairs at 6.36 Å and in none at 7.30 Å. The real crystal's pattern can be another.", "It is an altermagnet, of d-wave type. No translation or inversion takes one spin's atoms to the other's, but a twofold screw rotation does. So the two spins' bands are split, with a sign that changes across two surfaces through Γ. Of the orders that were searched, the best that isn't an altermagnet lies within 4 meV per Fe of it, which is too close to rank. An order that alternates from cell to cell is no altermagnet. For each of the 7 distinct ways to double the cell, the one that is most like this order was also run, with no atom moved from this order's own relaxed structure. The lowest of those, which alternates across the (010) planes, lies within 4 meV per Fe of it, which is too close to rank. Of the others, 1 couldn't be compared, since it turned into an altermagnet as the electrons converged. The energy that is given for the best other order counts the lowest of the doubled cells too.", "The splittings leave out spin–orbit coupling, and are between each band and the same band of the other spin at its k-point. A mean splitting is over a mesh of 251 k-points that is skewed to keep off the planes where symmetry allows no splitting. The largest splitting found in the top 1 eV of the filled states is 0.12 eV, between −0.99 and −0.87 eV from the Fermi level, at a point near k = (0.39, 0.34, 0.49). Bands are paired in order of energy, which understates a splitting where they cross. By BoltzTraP2, at 300 K and with one relaxation time for both spins, a current is polarised by up to 6%, one way roughly along [1 1 0] and the other way roughly along [1 −1 0]. Here k is in the reciprocal axes of the conventional cell.", "The remaining notes are on the crystal's structure and ground state.", "The magnetic order is undecided, since the lowest states are too close to rank with confidence. DFT often gives a metal weak moments that the real one lacks, so this one's may not be real."]}, "run_times": {"this_property": ["r²SCAN single point with band energies (16 atoms, 270 k-points, bands at 125 k-points, spin-polarised): 2.1 min on 16 vCPUs (Intel Xeon).", "BoltzTraP2, band interpolation and Boltzmann transport for one spin (16 atoms, 14 bands, 180 irreducible k-points): 2 s on 16 vCPUs (AMD EPYC).", "r²SCAN single point, 13 runs (spin-polarised): from 31 s (16 atoms, 192 k-points) to 11 min (32 atoms, 96 k-points) on 16 vCPUs, summing to 68 min.", "Together these used 19 vCPU-hours."]}}